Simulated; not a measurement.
{"formula": "CdP2", "space_group": "P4_32_12", "property": "electronic permittivity and Born charges", "method": {"name": "HSE06 perturbation theory, with the ions held, on the structure from r²SCAN", "program": "dft", "known_error": "In our tests of HSE06 on 19 crystals without moments, the electronic permittivity was typically 2% from the measured one, and at worst 35% too low."}, "notes": ["Those differ slightly, which adds to the error of any difference between the runs, and can by itself fail a check.", "The indices and the reflectance, at normal incidence, hold well below the gap and above the vibrations, and the polarisability is by Clausius and Mossotti's relation. A single permittivity is a mean over directions, and the single index and the reflectance follow from the mean electronic permittivity. The principal indices are listed lowest first, and the birefringence is their spread.", "Tensors have x along a and y in the plane of a and b, and a Born tensor is that of the atom at its site's listed position, with a row for each direction of the field. An element's sites are numbered in the structure's order.", "The structure's stability wasn't tested in HSE06.", "The remaining notes are on the crystal's structure and ground state.", "The gap in r²SCAN is typically 20 to 30% too narrow, by our tests."], "caution": "Some of these results are doubtful; see the notes after them.", "structure": {"cell": {"a": 5.317, "c": 19.838}, "sites": [["Cd", "8b", 0.1264, 0.3477, 0.2016], ["P", "8b", 0.0202, 0.0231, 0.626], ["P", "8b", 0.1925, 0.7147, 0.4348]], "relaxed_in": "r²SCAN", "starting_structure": "a calculated one from the Materials Project"}, "values": {"electronic_permittivity": 8.15, "refractive_index": 2.85, "principal_refractive_indices": [2.79, 2.886, 2.886], "birefringence": 0.096, "reflectance_below_the_gap": 0.231, "electronic_polarisability_Å3_per_formula_unit": 11.8, "electronic_permittivity_tensor": [[8.33, 0, 0], [0, 8.33, 0], [0, 0, 7.79]], "born_charges_e": [{"site": "Cd", "mean": 1.84, "tensor": [[1.53, -0.1, 0.1], [0.06, 1.96, -0.21], [0.33, -0.18, 2.01]]}, {"site": "P1", "mean": -0.99, "tensor": [[-0.83, -0.05, 0.43], [0.31, -1.22, -0.04], [0.53, 0.39, -0.92]]}, {"site": "P2", "mean": -0.85, "tensor": [[-0.73, -0.69, -0.28], [-0.56, -0.72, -0.23], [0.1, 0.06, -1.09]]}]}, "measured": ["Measured on CdP2 (tetragonal): electronic permittivity 8.1 (single crystal, in the basal plane, 300 K, infrared reflectivity oscillator fit).", "Measured on CdP2 (tetragonal): electronic permittivity 7.7 (single crystal, along c, 300 K, infrared reflectivity oscillator fit).", "Measured: refractive index 3.422 (single crystal, at 632.8 nm, in the basal plane, 293 K).", "Measured: refractive index 3.281 (single crystal, at 632.8 nm, along c, 293 K)."], "ground_state": {"method": "r²SCAN", "program": "dft", "energy_above_hull_meV_per_atom": 0, "magnetic_order": "none"}, "notes_on_the_results": {"notes": ["The field's k-mesh was a little too coarse. So HSE06's response is corrected by two thirds of the change that r²SCAN shows from that mesh to a converged one, since HSE06's electronic permittivity changed by about that share in our tests. Uncorrected, the mean electronic permittivity is 7.99."]}, "run_times": {"this_property": ["HSE06 single point (24 atoms, 16 k-points): 45 s on 16 vCPUs (AMD EPYC).", "HSE06 DFPT permittivity and Born charges with their ground state (24 atoms, 16 k-points): 19 min on 32 vCPUs (AMD EPYC).", "r²SCAN DFPT permittivity and Born charges with their ground state (24 atoms, 16 k-points): 2.0 min on 16 vCPUs (AMD EPYC).", "r²SCAN DFPT permittivity and Born charges with their ground state (24 atoms, 32 k-points, further k-points of its own for the field's response): 54 s on 16 vCPUs (AMD EPYC).", "Together these used 11 vCPU-hours."]}}